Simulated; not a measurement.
{"material": "amorphous GeO₂ on GaN", "family": "amorphous insulators on GaN and silicon carbide", "design": {"channel": "GaN", "host": "Ge", "guest": null, "share": 0.3, "nitrogen": 0}, "what": "one cell of amorphous GeO₂", "formula": "Ge38O76", "method": "Quenched from the melt with the learned potential PET-MAD, which also gave the vibrations, and relaxed with its cell in r²SCAN (our DFT code). The gap with vibrations is from one snapshot, so its difference from the gap at rest is noisy. A gap is at Γ. It passes over one filled level for every 20 anions, and up to as many empty ones that are spread over fewer than ten atoms. The optical permittivity is from r²SCAN in VASP.", "check_against_measurements": {"summary": "Barriers for holes were compared with 18 photoemission values from three groups, mostly of simple oxides on GaN. A change of insulator within one group's values was 0.63 eV off, against 1.03 eV for predicting no change, but among the metal oxides alone it was hardly better than predicting no change. Barriers for electrons failed the same check (1.6 eV off, no better than no change), and oxynitrides, the interface's own dipole and the other properties are unchecked.", "properties": {"barrier for holes": {"bar": "missed, with an error in a change of 0.63 eV, where 0.5 was allowed and predicting no change gives 1.03", "least_change_taken_as_resolved": "0.65 eV"}}, "failed": {"barrier for electrons": "an error in a change of 1.63 eV, against a bar of 0.50 and 1.60 for predicting no change"}}, "known_limit": "Against 12 measured cases on GaN and SiC, ten of this method's conduction edges were within about 0.8 eV, as often high as low. MgO's was about 3 eV too low, and that of an oxide of Al and Ti 1.5 eV too high. So a change in the barrier for electrons between insulators was no better than predicting none.", "caveats": ["By our own rule, a cell is partly crystallised if its cations' strongest Bragg peak is over half a perfect crystal's. Glassy ones have 0.15 to 0.4 of it, and some lie between.", "The hybrid's gaps of these glasses can miss those of real films by about 2 eV either way. Silica's is 9.9 eV against a measured 8.9 (Afanas'ev and Stesmans, 2000), and MgO's barriers on GaN are 2.3 eV for holes and 0.1 for electrons, against a measured 1.2 and 2.8 (Supardan and colleagues, 2019)."], "quench_ps": 15.0, "partly_crystallised": false, "density_g_cm3": 3.577, "optical_permittivity_zz": 2.548, "gap_ev": {"r2scan": 3.671, "hse06": 4.848, "dielectric_dependent_pbe0": 7.114, "dielectric_dependent_pbe0_with_vibrations": 6.892}, "cations": {"Ge": {"anions_around": 4.158, "median_bond_angstrom": 1.75}}, "largest_force_left_ev_angstrom": 0.036, "structure_from_learned_potential": {"lattice_angstrom": [[12.307, 0.0, 0.0], [0.0, 12.307, 0.0], [0.0, 0.0, 12.307]], "sites_fractional": [["O", 0.1929, 0.6773, 0.9727], ["O", 0.7146, 0.1412, 0.663], ["O", 0.0926, 0.4231, 0.3802], ["Ge", 0.8892, 0.4508, 0.2474], ["Ge", 0.7764, 0.9022, 0.7051], ["O", 0.5462, 0.4497, 0.4147], ["O", 0.0156, 0.4867, 0.0454], ["Ge", 0.9634, 0.0895, 0.2917], ["Ge", 0.2492, 0.2203, 0.5188], ["O", 0.0037, 0.2411, 0.4246], ["Ge", 0.8494, 0.3218, 0.8224], ["O", 0.3411, 0.8748, 0.1453], ["O", 0.2281, 0.4472, 0.9456], ["Ge", 0.0665, 0.3613, 0.095], ["Ge", 0.6011, 0.0833, 0.7268], ["Ge", 0.7183, 0.2761, 0.6176], ["Ge", 0.5569, 0.902, 0.5435], ["O", 0.7081, 0.2758, 0.466], ["Ge", 0.4785, 0.573, 0.0898], ["O", 0.4796, 0.1234, 0.6626], ["O", 0.648, 0.5864, 0.5698], ["O", 0.2752, 0.6021, 0.7727], ["Ge", 0.2904, 0.3386, 0.8739], ["Ge", 0.5512, 0.3117, 0.1405], ["O", 0.1349, 0.9016, 0.2674], ["O", 0.7278, 0.967, 0.8266], ["O", 0.0351, 0.2605, 0.0002], ["Ge", 0.5874, 0.3176, 0.3929], ["O", 0.9776, 0.2737, 0.7772], ["Ge", 0.8758, 0.505, 0.0166], ["O", 0.8036, 0.4587, 0.1326], ["O", 0.9773, 0.3437, 0.2121], ["O", 0.6285, 0.3046, 0.2597], ["O", 0.4133, 0.8802, 0.5533], ["O", 0.6066, 0.6254, 0.064], ["Ge", 0.3852, 0.1642, 0.0429], ["Ge", 0.8532, 0.269, 0.4091], ["O", 0.389, 0.2717, 0.9502], ["O", 0.0025, 0.0714, 0.6141], ["O", 0.0158, 0.8389, 0.5519], ["O", 0.1975, 0.2403, 0.8338], ["O", 0.6121, 0.9461, 0.6727], ["O", 0.7415, 0.7633, 0.7027], ["Ge", 0.7658, 0.9396, 0.9633], ["O", 0.4046, 0.6359, 0.1925], ["O", 0.1792, 0.3439, 0.1786], ["O", 0.9673, 0.0092, 0.4084], ["O", 0.9173, 0.9166, 0.7367], ["O", 0.9299, 0.7823, 0.3561], ["O", 0.5842, 0.1391, 0.8555], ["Ge", 0.3136, 0.5029, 0.6749], ["Ge", 0.2747, 0.8825, 0.2705], ["O", 0.3307, 0.9903, 0.3419], ["O", 0.805, 0.9439, 0.5682], ["O", 0.6974, 0.8265, 0.0117], ["O", 0.8324, 0.6386, 0.9975], ["O", 0.1356, 0.2491, 0.6022], ["O", 0.5811, 0.3273, 0.6275], ["O", 0.9824, 0.7686, 0.1391], ["Ge", 0.0076, 0.2035, 0.5663], ["Ge", 0.1193, 0.2936, 0.3088], ["O", 0.2628, 0.0897, 0.0589], ["Ge", 0.6817, 0.1682, 0.9558], ["O", 0.2362, 0.252, 0.3834], ["O", 0.7648, 0.7131, 0.2054], ["O", 0.4464, 0.2177, 0.1588], ["O", 0.4917, 0.4374, 0.1249], ["O", 0.8485, 0.4412, 0.8956], ["O", 0.0792, 0.1621, 0.2526], ["O", 0.055, 0.0685, 0.8632], ["O", 0.4545, 0.0401, 0.0097], ["O", 0.6419, 0.7988, 0.4996], ["Ge", 0.9025, 0.7093, 0.2396], ["Ge", 0.0657, 0.208, 0.8716], ["Ge", 0.9926, 0.942, 0.8522], ["Ge", 0.9451, 0.9623, 0.5396], ["O", 0.2044, 0.4842, 0.5852], ["O", 0.4305, 0.5425, 0.6077], ["Ge", 0.3346, 0.9633, 0.0344], ["Ge", 0.2784, 0.5798, 0.9139], ["O", 0.0899, 0.8394, 0.8371], ["Ge", 0.5251, 0.5575, 0.505], ["O", 0.5319, 0.0134, 0.4565], ["Ge", 0.9736, 0.7246, 0.4789], ["O", 0.948, 0.5773, 0.2662], ["O", 0.2988, 0.0876, 0.5388], ["O", 0.9467, 0.996, 0.1834], ["Ge", 0.3861, 0.9981, 0.4707], ["O", 0.8035, 0.2095, 0.8953], ["O", 0.41, 0.59, 0.9664], ["Ge", 0.3685, 0.6458, 0.3293], ["O", 0.4924, 0.2261, 0.4433], ["O", 0.2855, 0.5417, 0.3773], ["O", 0.3566, 0.3989, 0.765], ["O", 0.8348, 0.405, 0.3685], ["O", 0.3464, 0.3013, 0.5845], ["O", 0.9068, 0.9226, 0.9657], ["O", 0.6362, 0.2773, 0.0325], ["Ge", 0.1795, 0.815, 0.9428], ["O", 0.7716, 0.3657, 0.7135], ["O", 0.87, 0.2563, 0.5607], ["O", 0.3054, 0.8798, 0.9229], ["Ge", 0.0439, 0.8956, 0.1585], ["Ge", 0.4747, 0.2432, 0.5861], ["Ge", 0.7245, 0.7001, 0.0692], ["O", 0.1285, 0.9032, 0.0443], ["O", 0.7178, 0.054, 0.0324], ["O", 0.4827, 0.6573, 0.4133], ["Ge", 0.7244, 0.7056, 0.5731], ["O", 0.0821, 0.6357, 0.4701], ["O", 0.8528, 0.6644, 0.528], ["O", 0.8412, 0.1674, 0.3097], ["O", 0.2931, 0.7638, 0.3437], ["Ge", 0.1651, 0.5214, 0.4514]]}, "structure_after_r2scan": {"lattice_angstrom": [[12.31, 0.235, 0.037], [0.235, 12.193, 0.042], [0.037, 0.042, 12.301]], "sites_fractional": [["O", 0.1867, 0.6781, 0.9735], ["O", 0.722, 0.1371, 0.6719], ["O", 0.0996, 0.428, 0.3785], ["Ge", 0.8852, 0.4553, 0.25], ["Ge", 0.7725, 0.9068, 0.688], ["O", 0.5487, 0.4467, 0.4213], ["O", 0.0126, 0.4906, 0.0439], ["Ge", 0.9706, 0.0946, 0.2907], ["Ge", 0.256, 0.2213, 0.5179], ["O", 0.0093, 0.2486, 0.4262], ["Ge", 0.8491, 0.3248, 0.8249], ["O", 0.3354, 0.8696, 0.1401], ["O", 0.2206, 0.4454, 0.946], ["Ge", 0.0676, 0.3648, 0.0959], ["Ge", 0.6099, 0.0775, 0.7373], ["Ge", 0.7206, 0.2719, 0.6231], ["Ge", 0.5659, 0.8984, 0.528], ["O", 0.7129, 0.2746, 0.4719], ["Ge", 0.4769, 0.5709, 0.0945], ["O", 0.4871, 0.115, 0.669], ["O", 0.6532, 0.5824, 0.5764], ["O", 0.2759, 0.6005, 0.7761], ["Ge", 0.2861, 0.3337, 0.8769], ["Ge", 0.5494, 0.3082, 0.1465], ["O", 0.1311, 0.8897, 0.2644], ["O", 0.7083, 0.9685, 0.8175], ["O", 0.0322, 0.2619, 0.0057], ["Ge", 0.5899, 0.312, 0.3989], ["O", 0.9797, 0.277, 0.7821], ["Ge", 0.872, 0.5078, 0.0174], ["O", 0.8012, 0.4618, 0.1343], ["O", 0.981, 0.3502, 0.2157], ["O", 0.6275, 0.2971, 0.2646], ["O", 0.4238, 0.8782, 0.5455], ["O", 0.6038, 0.6194, 0.0599], ["Ge", 0.3863, 0.1581, 0.0445], ["Ge", 0.8571, 0.2728, 0.4148], ["O", 0.3866, 0.2717, 0.9576], ["O", 0.015, 0.0671, 0.6096], ["O", 0.0154, 0.8334, 0.5523], ["O", 0.1978, 0.2317, 0.8426], ["O", 0.623, 0.9467, 0.6529], ["O", 0.7542, 0.764, 0.6948], ["Ge", 0.7475, 0.9412, 0.9569], ["O", 0.4145, 0.6445, 0.1993], ["O", 0.1821, 0.3455, 0.1766], ["O", 0.9857, 0.0101, 0.4048], ["O", 0.9056, 0.9351, 0.7328], ["O", 0.9173, 0.7879, 0.3584], ["O", 0.5841, 0.1551, 0.8563], ["Ge", 0.3155, 0.5003, 0.6774], ["Ge", 0.2719, 0.8803, 0.2672], ["O", 0.3215, 0.9918, 0.3362], ["O", 0.8116, 0.9482, 0.5529], ["O", 0.6802, 0.8279, 0.0037], ["O", 0.8271, 0.6439, 0.9988], ["O", 0.1416, 0.247, 0.6032], ["O", 0.581, 0.3216, 0.6336], ["O", 0.9704, 0.7739, 0.1395], ["Ge", 0.0158, 0.2019, 0.5654], ["Ge", 0.1239, 0.2964, 0.3084], ["O", 0.2618, 0.0907, 0.064], ["Ge", 0.6803, 0.179, 0.9567], ["O", 0.2425, 0.2534, 0.3823], ["O", 0.7528, 0.7232, 0.2032], ["O", 0.4554, 0.2049, 0.1575], ["O", 0.4845, 0.4361, 0.1407], ["O", 0.8421, 0.4455, 0.8971], ["O", 0.0864, 0.1644, 0.2536], ["O", 0.0479, 0.0668, 0.8701], ["O", 0.4483, 0.0305, 0.9995], ["O", 0.6557, 0.7926, 0.4887], ["Ge", 0.8901, 0.7173, 0.2406], ["Ge", 0.0643, 0.2063, 0.8783], ["Ge", 0.9793, 0.9461, 0.8507], ["Ge", 0.9522, 0.9636, 0.534], ["O", 0.2084, 0.4894, 0.5853], ["O", 0.4365, 0.5386, 0.6184], ["Ge", 0.3272, 0.9602, 0.0292], ["Ge", 0.2738, 0.5769, 0.9169], ["O", 0.0759, 0.838, 0.8353], ["Ge", 0.53, 0.5537, 0.5141], ["O", 0.5346, 0.004, 0.4331], ["Ge", 0.9738, 0.7232, 0.4749], ["O", 0.9377, 0.5834, 0.2686], ["O", 0.312, 0.088, 0.5359], ["O", 0.9478, 0.0061, 0.1808], ["Ge", 0.3902, 0.9942, 0.4588], ["O", 0.8052, 0.212, 0.8992], ["O", 0.4032, 0.5827, 0.9738], ["Ge", 0.3756, 0.6464, 0.3358], ["O", 0.5006, 0.2183, 0.4504], ["O", 0.2952, 0.5391, 0.3768], ["O", 0.3522, 0.3908, 0.7669], ["O", 0.8313, 0.409, 0.3713], ["O", 0.3504, 0.3014, 0.5842], ["O", 0.8886, 0.922, 0.9591], ["O", 0.6374, 0.2889, 0.0364], ["Ge", 0.1696, 0.8162, 0.9386], ["O", 0.7705, 0.3662, 0.7146], ["O", 0.8757, 0.2523, 0.5651], ["O", 0.2934, 0.8806, 0.9171], ["Ge", 0.0383, 0.8955, 0.1578], ["Ge", 0.4783, 0.2362, 0.5929], ["Ge", 0.7138, 0.7029, 0.0676], ["O", 0.1184, 0.9048, 0.0409], ["O", 0.706, 0.0572, 0.0299], ["O", 0.4856, 0.657, 0.4237], ["Ge", 0.7329, 0.6979, 0.5703], ["O", 0.0906, 0.6423, 0.4568], ["O", 0.8615, 0.6515, 0.5248], ["O", 0.847, 0.1721, 0.3148], ["O", 0.3, 0.7679, 0.3505], ["Ge", 0.1729, 0.5227, 0.4486]]}, "run_times": ["r²SCAN and HSE06 on the channel's crystal in our DFT code (4 atoms): 11 s on 16 vCPUs (Intel Xeon).", "melt, quench and vibrations of the glass with PET-MAD, 6 runs (114 atoms): 2,234 to 2,953 s each on 4 vCPUs (AMD EPYC).", "r²SCAN relaxation of the glass in our DFT code, 6 runs (114 atoms): 148 to 634 s each on 16 vCPUs (AMD EPYC, Intel Xeon).", "levels of the glass in our DFT code, once with HSE06 and twice with dielectric-dependent PBE0, 6 runs (114 atoms): 408 to 4,064 s each on 16 vCPUs (AMD EPYC, Intel Xeon).", "melt and quench of the insulator on the channel with PET-MAD, 10 runs (297 atoms): 1,083 to 3,598 s each on 16 vCPUs (AMD EPYC).", "r²SCAN relaxation of the stack in our DFT code, 10 runs (387 atoms): 411 to 898 s each on 16 vCPUs (AMD EPYC, Intel Xeon)."]}